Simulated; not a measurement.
{"material": "Al0.67Sc0.33N with Ge on 6.25% of the cation sites and compensating vacancies on 2.08% of the cation sites, stress-free", "wanted": "its permittivity, stiffness and piezoelectric constants", "series": ["Wurtzites with 3 Ge on cation sites and 1 cation vacancy, in a cell of 48 formula units, stress-free: the host changes", "Al0.67Sc0.33N with 3 X on cation sites and 1 cation vacancy, in a cell of 48 formula units, stress-free: the element X changes", "Al0.67Sc0.33N with 3n Ge on cation sites and n cation vacancies, in a cell of 48 formula units, stress-free: the number n changes"], "method": "Plane-wave PAW DFT in our DFT code, at 0 K, in a neutral periodic cell of 48 formula units, Al28Sc16Ge3N48, with a smooth cutoff centred at 570 eV (510 in HSE06). Structures were searched with the learned potential PET-MAD, and relaxed on the forces of r²SCAN+rVV10. The cations are in one fixed quasi-random arrangement. Vacancies and guest anions are on the lowest sites that a search of the stress-free phase found. The cell's a and c are relaxed, and it keeps its hexagonal shape. Values in r²SCAN, PBEsol, LDA and HSE06 are each relaxed again in that functional, on its own lattice. Gaps are between the last filled and the first empty level on four k-points that include Γ, after a search for lower electronic states. Optical permittivities and Born charges are by perturbation theory, on k-points that our DFT code refines. The ions' harmonic response, the stiffness and the Berry phases are by finite differences on the k-point (¼, ¼, ¼), and in HSE06 on those four points.", "definitions": "Permittivities are relative and at fixed strain, stiffnesses are at fixed field, and piezoelectric constants are the proper ones. All are those of one domain, with no part from moving walls, hopping defects or a change of phase. Axis 3 is c, from a cation to the anion that it bonds along c, and the tensors are averaged about it. d33f = e33/C33 and e31f = e31 − e33·C13/C33 are a clamped film's, kt² = e33²/(e33² + ε₀·ε33·C33), and the sound speed is the longitudinal one at open circuit. The effective polar frequency is that at which one vibration with all the Born charges' strength would give the ions' part of the permittivity. The shifts are means along axis 3, for a field or a strain along it, and linearity is tested only there. Coordinations are Hoppe's effective ones.", "known_errors": ["Mean errors of r²SCAN+rVV10 against measurements at room temperature, with marks that were set beforehand: undoped wurtzites' stiffness, 5% on 15 values (mark 10%); undoped wurtzites' piezoelectric constants, 17% on 6 values (mark 20%); undoped wurtzites' static permittivity, 8% on 5 values (mark 15%); AlScN's stiffness, 5% on 14 values (mark 10%) and 8% on 6 changes with doping (mark 50%); AlScN's piezoelectric constants e, 10% on 11 values (mark 20%) and 22% on 2 changes with doping (mark 50%); AlScN's piezoelectric constants d, 13% on 7 values (mark 30%); d33 in wurtzite alloys other than AlScN, 57% on 4 values (mark 30%), which misses; their gain in d33, 37% on 6 changes with doping (mark 50%); AlN alloys' coupling, 36% on 7 values (mark 30%) and 65% on 2 changes with doping (mark 50%), which misses; AlN alloys' sound speed, 6% on 5 values (mark 7%) and 20% on 3 changes with doping (mark 50%); AlN alloys' static permittivity, 19% on 8 values (mark 20%); wurtzites' optical permittivity, 12% on 11 values (mark 10%) and 37% on 5 changes with doping (mark 50%), which misses.", "For AlN and its alloys alone, the sizes were off by these amounts: static permittivity −35 to +15% (9 values); constants e −13 to +24% (14 values); constants d −22 to +28% (9 values); coupling −4 to +94% (7 values); stiffness −16 to +14% (19 values); optical permittivity −6 to −3% (3 values).", "Most alloys' measured values are films' or resonators', and laboratories differ by up to about half, so that error may not all be the method's. Strained films, GaN's piezoelectric constants and hosts other than AlN, GaN and ZnO weren't checked against measurements.", "Against denser k-meshes, in three alloys, the semilocal permittivities, stiffnesses and e33 moved by 0.2% at most, and the shears' e by under 2%.", "In 8 polar cells VASP, along our DFT code's patterns of shifts, differed on average by 12.6% in the ions' part of ε33, 1.2% in e33 and 0.3% in C33.", "In 12 nitride alloys, the standard deviation between two or three quasi-random arrangements was 0 to 8% in e33, 1 to 12% in d33f and 0 to 5% in ε33."], "phases": {"wurtzite": {"static_permittivity_33": {"r²SCAN+rVV10": 13.43, "r²SCAN": 13.4, "PBEsol": 14.46, "LDA": 14.26, "HSE06": 13.16}, "static_permittivity_11": {"r²SCAN+rVV10": 9.7, "r²SCAN": 9.73, "PBEsol": 10.29, "LDA": 10.1, "HSE06": 9.46}, "optical_permittivity_33": {"r²SCAN+rVV10": 5.27, "r²SCAN": 5.25, "PBEsol": 5.79, "LDA": 5.74, "HSE06": 4.99}, "optical_permittivity_11": {"r²SCAN+rVV10": 5.07, "r²SCAN": 5.04, "PBEsol": 5.51, "LDA": 5.47, "HSE06": 4.81}, "e33_C_per_m2": {"r²SCAN+rVV10": 2.52, "r²SCAN": 2.44, "PBEsol": 2.69, "LDA": 2.81, "HSE06": 2.53}, "e31_C_per_m2": {"r²SCAN+rVV10": -0.57, "r²SCAN": -0.53, "PBEsol": -0.58, "LDA": -0.63, "HSE06": -0.54}, "e15_C_per_m2": {"r²SCAN+rVV10": -0.25, "r²SCAN": -0.23, "PBEsol": -0.25, "LDA": -0.27, "HSE06": -0.24}, "d33_pm_per_V": {"r²SCAN+rVV10": 21.3, "r²SCAN": 19.8, "PBEsol": 27.5, "LDA": 29.0, "HSE06": 21.4}, "d31_pm_per_V": {"r²SCAN+rVV10": -7.3, "r²SCAN": -6.7, "PBEsol": -9.3, "LDA": -9.9, "HSE06": -7.2}, "d15_pm_per_V": {"r²SCAN+rVV10": -2.6, "r²SCAN": -2.4, "PBEsol": -2.8, "LDA": -2.8, "HSE06": -2.4}, "d33f_pm_per_V": {"r²SCAN+rVV10": 12.47, "r²SCAN": 11.97, "PBEsol": 15.04, "LDA": 15.23, "HSE06": 12.66}, "e31f_C_per_m2": {"r²SCAN+rVV10": -2.1, "r²SCAN": -1.96, "PBEsol": -2.38, "LDA": -2.58, "HSE06": -2.08}, "thickness_coupling_kt2_percent": {"r²SCAN+rVV10": 20.9, "r²SCAN": 19.7, "PBEsol": 24.0, "LDA": 25.3, "HSE06": 21.6}, "C33_GPa": {"r²SCAN+rVV10": 202, "r²SCAN": 204, "PBEsol": 179, "LDA": 185, "HSE06": 200}, "C11_GPa": {"r²SCAN+rVV10": 294, "r²SCAN": 294, "PBEsol": 278, "LDA": 291, "HSE06": 298}, "C12_GPa": {"r²SCAN+rVV10": 142, "r²SCAN": 138, "PBEsol": 138, "LDA": 148, "HSE06": 140}, "C13_GPa": {"r²SCAN+rVV10": 123, "r²SCAN": 119, "PBEsol": 120, "LDA": 128, "HSE06": 122}, "C44_GPa": {"r²SCAN+rVV10": 96, "r²SCAN": 96, "PBEsol": 90, "LDA": 94, "HSE06": 98}, "sound_speed_along_c_km_per_s": {"r²SCAN+rVV10": 8.5, "r²SCAN": 8.49, "PBEsol": 8.15, "LDA": 8.25, "HSE06": 8.5}, "gap_eV": {"r²SCAN+rVV10": 2.95, "r²SCAN": 2.96, "PBEsol": 2.5, "LDA": 2.53, "HSE06": 3.81}, "lattice_constants_A": {"r²SCAN+rVV10": [3.268, 5.001], "r²SCAN": [3.271, 5.019], "PBEsol": [3.274, 4.985], "LDA": [3.25, 4.93], "HSE06": [3.27, 5.003]}, "what_explains_them_in_r²SCAN+rVV10": {"c_over_a": 1.53, "mean_u": 0.3978, "least_and_most_buckling_of_a_column_A": [0.03, 0.64], "volume_per_cation_site_A3": 23.13, "density_g_per_cm3": 3.537, "by_element": {"Al": {"coordination": 4.0, "bond_A": 1.905, "bader_charge_e": 2.49, "born_charge_11_33_e": [2.65, 2.75], "shift_against_N_pm_per_MV_per_cm": 0.26, "shift_against_N_pm_per_percent_of_strain": 1.0}, "Sc": {"coordination": 4.0, "bond_A": 2.079, "bader_charge_e": 1.89, "born_charge_11_33_e": [3.03, 3.29], "shift_against_N_pm_per_MV_per_cm": 0.48, "shift_against_N_pm_per_percent_of_strain": 2.4}, "Ge": {"coordination": 3.9, "bond_A": 1.875, "bader_charge_e": 2.05, "born_charge_11_33_e": [3.18, 3.39], "shift_against_N_pm_per_MV_per_cm": 0.31, "shift_against_N_pm_per_percent_of_strain": 0.82}, "N": {"coordination": 3.7, "bond_A": 1.941, "bader_charge_e": -2.21, "born_charge_11_33_e": [-2.75, -2.91]}}, "largest_shear_stress_that_the_held_shape_leaves_GPa": 1.1, "vacancies'_and_guest_anions'_sites": [{"what": "cation vacancy", "bonded_sites": ["N", "N", "N", "N"], "nearest_dopant_A": 3.3}], "effective_polar_frequency_11_33_per_cm": [599, 475], "ions'_part_of_the_permittivity_33": {"linear": 8.16, "between fields of ±1 MV/cm": 8.15}, "with_the_ions_clamped": {"e33_C_per_m2": -0.51, "C33_GPa": 369}, "ions'_part_of_e33_C_per_m2": {"linear": 3.03, "between strains of ±0.5%": 3.03}}}}, "changes": {"from": "AlN with Sc on 33.3% of the cation sites, stress-free", "the wurtzite phase's static permittivity along c": {"r²SCAN+rVV10": 0.5, "r²SCAN": 0.51, "PBEsol": 0.55, "LDA": 0.5, "HSE06": 0.38, "methods_agree_on_the_sign": "yes"}, "the wurtzite phase's e33, in C/m²": {"r²SCAN+rVV10": 0.0, "r²SCAN": 0.03, "PBEsol": 0.0, "LDA": -0.04, "HSE06": 0.0, "methods_agree_on_the_sign": "no"}, "the wurtzite phase's d33 with its plane clamped, in pm/V": {"r²SCAN+rVV10": 0.41, "r²SCAN": 0.65, "PBEsol": 0.52, "LDA": -0.06, "HSE06": 0.49, "methods_agree_on_the_sign": "no"}, "the wurtzite phase's thickness coupling kt², in %": {"r²SCAN+rVV10": -0.1, "r²SCAN": 0.4, "PBEsol": 0.0, "LDA": -1.1, "HSE06": 0.2, "methods_agree_on_the_sign": "no"}, "the wurtzite phase's C33, in GPa": {"r²SCAN+rVV10": -7, "r²SCAN": -9, "PBEsol": -6, "LDA": -2, "HSE06": -8, "methods_agree_on_the_sign": "yes"}}, "r²SCAN+rVV10_structure_of_the_wurtzite_phase": {"cell_A": [[9.804, 0.0, 0.0], [0.0, 11.321, 0.0], [0.0, 0.0, 10.002]], "fractional_positions": {"Al": "0.9976 0.0086 0.0019; 0.1608 0.2392 0.0000; 0.9998 0.1606 0.2527; 0.9946 0.0068 0.5051; 0.1538 0.2545 0.4998; 0.9964 0.1686 0.7536; 0.1641 0.4091 0.7616; 0.1583 0.9261 0.2589; 0.9943 0.4925 0.5065; 0.9939 0.6713 0.7455; 0.1598 0.9199 0.7511; 0.3335 0.1663 0.2615; 0.5074 0.4053 0.2668; 0.5102 0.2463 0.5017; 0.5034 0.7531 0.9995; 0.5121 0.9183 0.2609; 0.5100 0.7498 0.5072; 0.5073 0.9112 0.7466; 0.8323 0.2443 0.0010; 0.6701 0.1619 0.2588; 0.6755 0.9989 0.5055; 0.8330 0.2485 0.5024; 0.6698 0.1649 0.7507; 0.8378 0.9231 0.2609; 0.6782 0.5001 0.5063; 0.8282 0.7528 0.5085; 0.6723 0.6686 0.7501; 0.8388 0.9226 0.7482", "Sc": "0.1715 0.4118 0.2258; 0.0001 0.5008 0.9840; 0.1546 0.7599 0.0006; 0.1649 0.7543 0.4938; 0.3361 0.9949 0.0008; 0.4944 0.2572 0.9995; 0.3384 0.9974 0.4869; 0.3266 0.1629 0.7349; 0.4978 0.4175 0.7326; 0.3407 0.6673 0.2248; 0.3307 0.4979 0.4742; 0.3308 0.6633 0.7647; 0.6729 0.0038 0.9978; 0.8364 0.4114 0.2493; 0.8304 0.7564 0.9925; 0.6691 0.6657 0.2511", "Ge": "0.9941 0.6736 0.2626; 0.8318 0.4145 0.7526; 0.6520 0.4961 0.9976", "N": "0.9971 0.0013 0.1947; 0.1668 0.2275 0.1923; 0.9929 0.1668 0.4436; 0.1409 0.4103 0.4378; 0.9985 0.0074 0.6934; 0.1453 0.2544 0.6888; 0.9932 0.1674 0.9434; 0.1538 0.3943 0.9493; 0.9960 0.5230 0.1918; 0.1493 0.7604 0.2192; 0.9811 0.6570 0.4514; 0.1492 0.9301 0.4444; 0.9942 0.4983 0.7044; 0.1522 0.7569 0.7042; 0.9921 0.6703 0.9285; 0.1525 0.9328 0.9401; 0.3381 0.9973 0.2237; 0.5031 0.2431 0.2139; 0.3313 0.1832 0.4553; 0.5265 0.4086 0.4599; 0.3347 0.9807 0.6981; 0.5126 0.2383 0.6904; 0.3225 0.1659 0.9416; 0.5079 0.4223 0.9325; 0.3503 0.4901 0.2521; 0.5156 0.7675 0.1872; 0.3486 0.6822 0.4456; 0.5242 0.9097 0.4493; 0.3110 0.4931 0.6893; 0.5153 0.7487 0.6962; 0.3355 0.6879 0.9733; 0.5116 0.9069 0.9339; 0.6728 0.0010 0.2088; 0.8350 0.2359 0.1912; 0.6734 0.1623 0.4496; 0.8331 0.4125 0.4556; 0.6728 0.0010 0.6973; 0.8324 0.2533 0.6954; 0.6743 0.1747 0.9373; 0.8158 0.4094 0.9436; 0.6563 0.4883 0.1860; 0.8449 0.7617 0.2043; 0.6716 0.6636 0.4573; 0.8376 0.9164 0.4520; 0.6880 0.5081 0.6943; 0.8319 0.7558 0.6997; 0.6572 0.6560 0.9440; 0.8479 0.9270 0.9352"}}, "run_times": ["one phase's search with PET-MAD, and its r²SCAN+rVV10 relaxations in our DFT code, 2 runs (95 atoms): 339 to 422 s each on 8 vCPUs (AMD EPYC).", "r²SCAN+rVV10 relaxations and responses to fields and strains, for 1 phase, in our DFT code (95 atoms): 542 s on 16 vCPUs (AMD EPYC).", "the phases relaxed again in r²SCAN, in our DFT code, with steps from PET-MAD (95 atoms): 46 s on 8 vCPUs (AMD EPYC).", "r²SCAN relaxations and responses to fields and strains, for 1 phase, in our DFT code (95 atoms): 411 s on 16 vCPUs (AMD EPYC).", "the phases relaxed again in PBEsol, in our DFT code, with steps from PET-MAD (95 atoms): 37 s on 8 vCPUs (AMD EPYC).", "PBEsol relaxations and responses to fields and strains, for 1 phase, in our DFT code (95 atoms): 304 s on 16 vCPUs (AMD EPYC).", "the phases relaxed again in LDA, in our DFT code, with steps from PET-MAD (95 atoms): 35 s on 8 vCPUs (AMD EPYC).", "LDA relaxations and responses to fields and strains, for 1 phase, in our DFT code (95 atoms): 280 s on 16 vCPUs (AMD EPYC).", "HSE06 relaxations and responses to fields and strains, for 1 phase, in our DFT code (95 atoms): 141 s on one H200."]}